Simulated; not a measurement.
{"formula": "Sr2Ru2O7", "space_group": "Fd-3m", "property": "electric field gradients and quadrupole couplings", "method": {"name": "r²SCAN", "program": "dft", "known_error": "In our tests on 74 crystals, none a known magnet or with a U, 83 quadrupole couplings lay typically 10% from the measured ones, but small ones can be far off, and in four salts with nearly degenerate d orbitals Fe's Mössbauer splittings were mostly 1.6 to 3 times too large."}, "notes": ["The gradients are for atoms at rest. Vzz is the tensor's principal value of largest size. A coupling is the size of eQVzz/h, for the isotope's tabulated quadrupole moment Q (Stone, IAEA, INDC(NDS)-0833, 2021). A site's number counts its element's sites in the structure's order.", "The remaining notes are on the crystal's structure and ground state.", "Without a U, r²SCAN can turn an insulating oxide or halide with moments into a metal.", "r²SCAN can give a metal moments that are too large, or that the real one lacks, and can choose the wrong order."], "caution": "Some of these results are doubtful; see the notes after them.", "structure": {"origin_choice": 2, "cell": {"a": 10.439}, "sites": [["Sr", "16c", 0, 0, 0], ["Ru", "16d", 0.5, 0.5, 0.5], ["O", "8a", 0.125, 0.125, 0.125], ["O", "48f", 0.4354, 0.125, 0.125]], "relaxed_in": "r²SCAN", "starting_structure": "a calculated one from the Alexandria database"}, "values": {"sites": {"Sr": {"Vzz_1e21_V_per_m2": -20.7, "asymmetry": 0.14, "isotope": "87Sr", "quadrupole_coupling_size_MHz": 153, "highest_NQR_line_MHz": 25.4}, "Ru": {"Vzz_1e21_V_per_m2": -0.83, "asymmetry": 0.7, "isotope": "101Ru", "quadrupole_coupling_size_MHz": 9.2, "highest_NQR_line_MHz": 2.56}, "O1": {"Vzz_1e21_V_per_m2": 4.2, "asymmetry": 0.11, "Vzz_axis": "along ⟨110⟩", "isotope": "17O", "quadrupole_coupling_size_MHz": 2.6, "highest_NQR_line_MHz": 0.778}, "O2": {"Vzz_1e21_V_per_m2": 9.2, "asymmetry": 0.5, "Vzz_axis": "along ⟨110⟩", "isotope": "17O", "quadrupole_coupling_size_MHz": 5.69, "highest_NQR_line_MHz": 1.64}}}, "ground_state": {"method": "r²SCAN", "program": "dft", "energy_above_hull_meV_per_atom": 81, "magnetic_order": "ferrimagnetic"}, "notes_on_the_results": {"notes": ["By Löwdin's projections, O1's p orbital along the axis of Vzz holds 1.56 electrons, and the two across it 1.68 each on average; O2's p orbital along the axis of Vzz holds 1.49 electrons, and the two across it 1.69 each on average. These counts move charge from anions to cations, so they compare only between sites with like neighbours, and to about 0.03 electron. In our tests such counts followed large changes of a gradient, but not always those of about 10%.", "The structure's symmetry would allow no gradient at O1, but the magnetic order, or a distortion too slight to be shown, breaks that symmetry.", "At Sr and Ru, a coarser mesh of k-points may change the gradient by up to a quarter, or by 0.04 × 10²¹ V/m² where it is small.", "The gradients are those of the magnetic state, whose order, uneven filling of the orbitals or slight distortion can give a site a gradient or an asymmetry that the structure's symmetry forbids. Where it makes a site's atoms differ, the largest is given. Vzz runs from +8.49 to +9.20 at O2, from −20.7 to −18.3 at Sr and from −0.83 to −0.76 at Ru. An NQR line leaves out the hyperfine field of that order, which would split it.", "The remaining notes are on the crystal's structure and ground state.", "In its magnetic order, a distortion strains the crystal by up to 0.3% and shifts atoms by up to 0.03 Å, which is averaged out in the structure that is given.", "The ground state leaves out spin–orbit coupling, which is strong on Ru, and can change or remove the moments, and with them the order and any gap."]}, "run_times": {"this_property": ["r²SCAN single point with electric field gradients, 2 runs (22 atoms, spin-polarised): 46 s (300 k-points) and 88 s (9×9×9 k-mesh) on 16 vCPUs (AMD EPYC).", "r²SCAN single point (22 atoms, 300 k-points, spin-polarised): 50 s on 16 vCPUs (AMD EPYC).", "Together these used 49 vCPU-minutes."]}}